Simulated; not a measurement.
{"formula": "La5Sn2Se2", "space_group": "Cmce", "property": "electric field gradients and quadrupole couplings", "method": {"name": "r²SCAN+rVV10", "program": "dft", "known_error": "In our tests on 74 crystals, 83 quadrupole couplings of various elements lay typically 10% from the measured ones, and within 25% four times in five, though small ones can be far off."}, "notes": ["The gradients are for atoms at rest. Vzz is the tensor's principal value of largest size. A coupling is the size of eQVzz/h, for the isotope's tabulated quadrupole moment Q (Stone, IAEA, INDC(NDS)-0833, 2021). A site's number counts its element's sites in the structure's order.", "Spin–orbit coupling is left out, which can move the gradients at and beside Sn. In our tests it moved some heavy elements' by next to nothing, and Bi's in Bi₂Se₃ by over half."], "caution": "Some of these results are doubtful; see the notes after them.", "structure": {"cell": {"a": 15.488, "b": 8.278, "c": 8.416}, "sites": [["La", "4a", 0, 0, 0], ["La", "16g", 0.1439, 0.1728, 0.3373], ["Sn", "8f", 0, 0.1278, 0.6292], ["Se", "8d", 0.197, 0, 0]], "relaxed_in": "r²SCAN+rVV10", "starting_structure": "a guess, made by putting other elements into a known structure and scaling its cell"}, "values": {"sites": {"La1": {"Vzz_1e21_V_per_m2": 7.97, "asymmetry": 0.11, "Vzz_axis": "along a (towards a neighbouring Se)", "isotope": "139La", "quadrupole_coupling_size_MHz": 39.7, "highest_NQR_line_MHz": 8.49}, "La2": {"Vzz_1e21_V_per_m2": 8.26, "asymmetry": 0.19, "Vzz_axis": "at 80° to its shortest bond (to Se)", "isotope": "139La", "quadrupole_coupling_size_MHz": 41.1, "highest_NQR_line_MHz": 8.78}, "Sn": {"Vzz_1e21_V_per_m2": 13.1, "asymmetry": 0.38}, "Se": {"Vzz_1e21_V_per_m2": -4.23, "asymmetry": 0.81}}}, "ground_state": {"method": "r²SCAN+rVV10", "program": "dft", "energy_above_hull_meV_per_atom": 104, "magnetic_order": "none"}, "notes_on_the_results": {"notes": ["At Sn and Se, a coarser mesh of k-points may change the gradient by up to a quarter, or by 0.04 × 10²¹ V/m² where it is small.", "Where the asymmetry is near 1, Vzz's sign and axis say little."]}, "run_times": {"this_property": ["r²SCAN+rVV10 single point with electric field gradients, 2 runs (18 atoms): 14 s (180 k-points) and 20 s (360 k-points) on 16 vCPUs (AMD EPYC)."]}}